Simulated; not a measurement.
{"formula": "Sr2Mn(OH)6", "space_group": "P2_1/c", "property": "altermagnetism and spin splitting", "method": {"name": "r²SCAN+U (U = 1.7 eV on Mn)", "program": "dft", "known_error": "Its classing of a given order agreed with a second analysis for all 137 antiferromagnets in our tests, and r²SCAN overstated the largest splitting by 40% in the one metal that we set against photoemission (Yang et al., arXiv:2405.12575)."}, "notes": ["These values belong to the calculated collinear order, which may well not be the real one, and another order would have others.", "A mean splitting is over a k-mesh with points where symmetry allows no splitting, which in our tests made it typically 5% too low, and can hide most of a small one.", "The remaining notes are on the crystal's structure and ground state.", "In our tests on oxides of divalent Mn or Ni, the gap in r²SCAN with a U was mostly too narrow, by up to 1.8 eV.", "r²SCAN+U can choose the wrong magnetic order, or give one to a crystal that really has none."], "caution": "Some of these results are doubtful; see the notes after them.", "values": {"is_altermagnet": true, "largest_spin_moment_within_a_sphere_μB": 4.2, "wave_type": "d", "mean_splitting_in_the_top_1_eV_of_filled_states_eV": 0.006, "mean_splitting_in_the_bottom_1_eV_of_empty_states_eV": 0.026, "largest_splitting_in_those_filled_states_eV": 0.022, "is_clearly_below_other_sorts_of_order": false, "best_other_order_less_best_altermagnet_meV_per_magnetic_atom": 0.1}, "structure": {"cell": {"a": 5.802, "b": 6.238, "c": 9.996, "beta": 125}, "sites": [["Sr", "4e", 0.2799, 0.0744, 0.747], ["Mn", "2a", 0, 0, 0], ["O", "4e", 0.1428, 0.0354, 0.2546], ["O", "4e", 0.229, 0.711, 0.0532], ["O", "4e", 0.3812, 0.2081, 0.0577], ["H", "4e", 0.2947, 0.5673, 0.8146], ["H", "4e", 0.309, 0.6996, 0.9914], ["H", "4e", 0.287, 0.1856, 0.4713]], "relaxed_in": "r²SCAN+U (U = 1.7 eV on Mn)", "starting_structure": "a measured one from the Crystallography Open Database"}, "ground_state": {"method": "r²SCAN+U", "program": "dft", "energy_above_hull_meV_per_atom": 0, "magnetic_order": "antiferromagnetic"}, "notes_on_the_results": {"notes": ["In the calculated order, spins are parallel out to 5.80 Å, and opposed in all of the Mn–Mn pairs at 5.89 Å and in all at 5.92 Å. The real crystal's pattern can be another.", "It is an altermagnet, of d-wave type. No translation or inversion takes one spin's atoms to the other's, but a twofold screw rotation does. So the two spins' bands are split, with a sign that changes across two surfaces through Γ. Of the orders that were searched, the best that isn't an altermagnet lies within 0.5 meV per Mn of it, which is too close to rank. That compares the best order of each sort on the structure and k-points of the search's rougher runs, and so leaves out what each gains by relaxing. An order that alternates from cell to cell is no altermagnet. For each of the 7 distinct ways to double the cell, the one that is most like this order was also run, with no atom moved from this order's own relaxed structure. The lowest of those, which alternates across the (110) planes, lies within 0.5 meV per Mn of it, which is too close to rank. The energy that is given for the best other order counts the lowest of the doubled cells too.", "The splittings leave out spin–orbit coupling, and are between each band and the same band of the other spin at its k-point. The largest splitting found in the top 1 eV of the filled states is 0.022 eV, between −0.66 and −0.64 eV from the valence top, at a point near k = (0.2, 0.2, 0.05). Bands are paired in order of energy, which understates a splitting where they cross. Here k is in the reciprocal axes of the conventional cell."]}, "run_times": {"this_property": ["r²SCAN+U single point, 8 runs (spin-polarised): from 14 s (30 atoms, 64 k-points) to 54 s (60 atoms, 32 k-points) on 16 vCPUs, summing to 3.7 min."]}}